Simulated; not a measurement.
{"formula": "TmFeO3", "space_group": "Pnma", "property": "electronic permittivity and Born charges", "method": {"name": "HSE06 perturbation theory, with the ions held, on the structure from r²SCAN+U (U = 2.5 eV on Fe), in its magnetic order", "program": "our DFT code", "known_error": "In our tests of HSE06 on 15 magnetic insulators, beside four in which it gave no value or didn't finish, the electronic permittivity was typically 6% from the measured one, and no crystal's mean error was much over 10%, except in two compounds of Eu, whose values were 20 and 51% too high, but no tested crystal had 4f in the core."}, "notes": ["The indices and the reflectance, at normal incidence, hold well below the gap and above the vibrations, and the polarisability is by Clausius and Mossotti's relation. A single permittivity is a mean over directions, and the single index and the reflectance follow from the mean electronic permittivity. The principal indices are listed lowest first, and the birefringence is their spread.", "Tensors have x along a and y in the plane of a and b, and a Born tensor is that of the atom at its site's listed position, with a row for each direction of the field. An element's sites are numbered in the structure's order.", "The structure's stability wasn't tested in HSE06.", "The remaining notes are on the crystal's structure and ground state.", "Tm is calculated as trivalent, with its 4f electrons held in the core, so their moment and levels are left out. Its PAW file is pslibrary's, regenerated with an added f projector that was set by agreement with VASP.", "Tm's empty 4f level may really lie below the conduction band, and narrow the gap.", "In our tests on oxides, the gap in r²SCAN with a U missed measured ones by 0.5 eV on average, and was about as often too wide as too narrow.", "r²SCAN+U can choose the wrong magnetic order, or give one to a crystal that really has none."], "structure": {"cell": {"a": 5.558, "b": 7.574, "c": 5.207}, "sites": [["Tm", "4c", 0.0724, 0.25, 0.4781], ["Fe", "4a", 0, 0, 0], ["O", "4c", 0.4532, 0.25, 0.6227], ["O", "8d", 0.1934, 0.5626, 0.6898]], "relaxed_in": "r²SCAN+U (U = 2.5 eV on Fe)", "starting_structure": "a measured one from the Crystallography Open Database"}, "values": {"electronic_permittivity": 4.93, "refractive_index": 2.22, "principal_refractive_indices": [2.191, 2.22, 2.25], "birefringence": 0.06, "reflectance_below_the_gap": 0.144, "electronic_polarisability_Å3_per_formula_unit": 7.42, "electronic_permittivity_tensor": [[5.06, 0, 0], [0, 4.8, 0], [0, 0, 4.93]], "born_charges_e": [{"site": "Tm", "mean": 3.77, "tensor": [[3.91, 0, 0.18], [0, 3.52, 0], [0.21, 0, 3.88]]}, {"site": "Fe", "mean": 3.98, "tensor": [[4.11, -0.1, -0.08], [-0.16, 3.9, -0.17], [0.27, 0.3, 3.93]]}, {"site": "O1", "mean": -2.59, "tensor": [[-2.11, 0, -0.44], [0, -3.13, 0], [-0.3, 0, -2.52]]}, {"site": "O2", "mean": -2.58, "tensor": [[-2.96, 0.18, 0.48], [0.18, -2.15, -0.02], [0.48, -0.06, -2.64]]}]}, "ground_state": {"method": "r²SCAN+U", "program": "our DFT code", "energy_above_hull_meV_per_atom": 0, "magnetic_order_without_4f_moments": "antiferromagnetic"}, "run_times": {"this_property": ["Our DFT code, HSE06 single point (20 atoms, 24 k-points, spin-polarised): 6.0 min on 16 vCPUs (Intel Xeon).", "Our DFT code, HSE06 DFPT permittivity and Born charges with their ground state (20 atoms, 24 k-points, spin-polarised): 7.7 min on 32 vCPUs (AMD EPYC).", "Together these used 5.7 vCPU-hours."]}}